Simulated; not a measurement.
{"formula": "TiNbZn", "space_group": "C2/m", "property": "orbital make-up of the electronic states", "method": {"name": "r²SCAN, with Löwdin's projections of the states", "program": "our DFT code", "known_error": "In our tests on 61 crystals, our DFT code and VASP agreed within 0.05 eV on a centre and 1 point on a share nine times in ten, but another choice of orbitals often changes a share by 10 to 60% of itself, and typically moves a centre by 0.1 eV, or by 0.3 for an early metal's d and 0.7 for a metal's p."}, "notes": ["Our DFT code projects the states on free atoms' orbitals, made orthogonal by Löwdin's method, and our own script averages over energy, so counts and shares are approximate.", "A shell's centre is the mean energy of the middle 80% of its filled states, over all its element's atoms, and its marks are the means around their 10% and 90% points. Its count includes its share of the bonds, so a formally empty shell has one too.", "In our tests against measurement (in arXiv:1505.05245 and arXiv:2007.11150), r²SCAN put the d states of Zn and Cd 1.6 to 3.2 eV too high.", "Energies are from the Fermi level, and states are counted down to −17 eV. A shell may have gaps between its marks, so its centre is a mean and needn't be a level. Weight in a distant band can pull a mark far out, and the centre too.", "Densities of states are of both spins, and are converged to about 5%, except beside narrow peaks and in dips. Those at the Fermi level are averaged over about 0.1 eV, so beside a steep edge they take in its tail.", "The rest of the states lies in shells that aren't named, such as most elements' outer s, or in no orbital, as between the atoms. Most metals' empty p shells aren't projected on, so their neighbours' counts and shares take in part of that weight.", "The remaining notes are on the crystal's structure and ground state.", "r²SCAN can give a metal moments that are too large, or that the real one lacks, and can choose the wrong order."], "structure": {"cell": {"a": 13.229, "b": 2.737, "c": 5.557, "beta": 102.02}, "sites": [["Ti", "4i", 0.1618, 0, 0.0784], ["Nb", "4i", 0.1613, 0, 0.5812], ["Zn", "4i", 0.5, 0, 0.2457]], "relaxed_in": "r²SCAN", "starting_structure": "a calculated one from the Alexandria database"}, "values": {"filled_shells": {"Ti 3d": {"electrons_per_atom": 3.0, "centre_eV": -1.35, "lower_mark_eV": -3.2, "upper_mark_eV": -0.3}, "Nb 4d": {"electrons_per_atom": 4.5, "centre_eV": -1.85, "lower_mark_eV": -3.8, "upper_mark_eV": -0.5}, "Zn 3d": {"electrons_per_atom": 9.9, "centre_eV": -7.29, "lower_mark_eV": -7.6, "upper_mark_eV": -7.0}}, "states_at_the_fermi_level_per_eV_per_atom": 0.64, "mean_states_per_eV_per_atom_in_ranges_from_the_fermi_level": {"−1.5 to 0 eV": 0.96, "−0.3 to 0 eV": 0.77, "0 to 0.3 eV": 0.61, "0 to 1.5 eV": 0.67}, "shares_at_the_fermi_level_percent": {"Ti 3d": 38, "Nb 4d": 35, "Zn 3d": 1, "the rest": 26}, "states_at_the_fermi_level_per_eV_per_atom_of_its_element": {"Ti 3d": 0.72, "Nb 4d": 0.67, "Zn 3d": 0.012}}, "ground_state": {"method": "r²SCAN", "program": "our DFT code", "energy_above_hull_meV_per_atom": 74, "magnetic_order": "antiferromagnetic"}, "notes_on_the_results": {"notes": ["Within 1.5 eV of the Fermi level the density of states, per eV and atom and averaged over about 0.1 eV, is highest (1.18) at −1.00 eV. Within 1.5 eV of the Fermi level it is lowest (0.52) at +1.30 eV.", "The remaining notes are on the crystal's structure and ground state.", "The crystal's relaxation began in space group P-1 with 6 atoms in the primitive cell, and ended within 0.03 Å of the higher symmetry of space group C2/m."]}, "run_times": {"this_property": ["Our DFT code, r²SCAN single point with density of states (12 atoms, 312 k-points, 1,440-point k-mesh for the density of states, spin-polarised): 1.9 min on 16 vCPUs (AMD EPYC)."]}}